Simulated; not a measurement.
{"material": "amorphous Ge₅₀Se₂₇Te₂₃", "nominal_atomic_percent": {"Ge": 50.0, "Se": 27.0, "Te": 23.0}, "how_its_cells_were_made": "A learned potential (a NEP) cooled 6 melts of about 100 atoms (starting temperature 1200 K) at 0.7 K/ps, under 0.3 GPa, and another, PET-MAD, annealed them. VASP, in r²SCAN+rVV10 without spin, then relaxed each glass's atoms and volume at 0 K. The melts were cooled under a load, which was chosen to bring six trial glasses near their measured densities. So fast a quench leaves more disorder than a real glass has, and the composition may really crystallise or unmix.", "cell": "Number 1 of 6. One cell's values scatter about the glass's.", "atoms_in_the_cell": {"Ge": 50, "Se": 27, "Te": 23}, "structure": {"method": "A learned potential's quench, last relaxed in r²SCAN+rVV10 by our DFT code.", "cubic_cell_side_angstrom": 14.143, "positions_angstrom": {"Ge": [[0.46, 8.69, 13.58], [1.16, 11.0, 5.37], [0.96, 7.8, 7.81], [11.98, 3.41, 0.67], [6.05, 12.17, 8.78], [8.08, 9.31, 2.91], [0.83, 13.45, 13.62], [7.49, 5.0, 11.05], [1.26, 3.22, 13.23], [2.11, 2.87, 6.24], [9.07, 8.03, 12.63], [3.3, 3.55, 10.43], [6.32, 8.14, 7.37], [8.36, 1.05, 1.24], [2.15, 9.97, 0.89], [6.77, 2.45, 14.11], [12.39, 5.56, 6.78], [6.92, 8.69, 11.34], [6.98, 11.44, 3.78], [10.83, 0.45, 6.63], [8.97, 10.38, 8.67], [3.86, 5.7, 9.05], [5.86, 5.78, 1.93], [5.84, 1.1, 12.18], [3.82, 11.18, 11.52], [11.02, 2.87, 7.68], [11.78, 5.89, 0.39], [4.59, 5.51, 5.11], [11.74, 7.84, 3.93], [3.38, 2.55, 2.87], [12.41, 9.51, 12.21], [12.45, 2.45, 11.0], [7.42, 6.79, 0.12], [10.55, 1.96, 2.08], [4.91, 3.59, 1.14], [12.36, 9.27, 1.95], [9.15, 13.24, 11.65], [8.81, 1.13, 5.3], [0.4, 0.47, 1.62], [4.29, 9.3, 2.03], [2.59, 13.95, 8.41], [1.81, 8.72, 9.94], [11.54, 12.79, 10.92], [10.27, 11.22, 5.24], [2.37, 13.24, 5.07], [7.53, 0.13, 8.59], [2.77, 11.95, 13.71], [12.44, 12.82, 5.49], [0.18, 2.87, 1.25], [2.59, 0.16, 2.79]], "Se": [[0.79, 0.66, 5.94], [13.23, 6.1, 4.64], [9.75, 13.38, 8.36], [2.11, 8.88, 5.95], [8.07, 1.09, 10.89], [10.27, 9.89, 13.47], [10.54, 3.37, 9.97], [1.72, 7.37, 11.89], [7.76, 11.47, 10.67], [2.0, 5.69, 7.51], [13.54, 11.11, 6.94], [10.08, 5.04, 6.97], [1.42, 3.93, 2.99], [4.2, 13.21, 6.59], [13.34, 3.46, 7.38], [6.85, 5.7, 4.07], [3.53, 2.19, 8.24], [4.44, 2.86, 4.97], [5.9, 6.55, 12.31], [11.81, 1.66, 13.14], [5.77, 3.12, 10.68], [3.78, 6.98, 2.12], [7.94, 11.66, 5.95], [12.82, 7.36, 8.3], [7.38, 1.97, 7.06], [8.11, 7.95, 9.2], [4.43, 13.3, 10.27]], "Te": [[7.09, 0.16, 3.4], [10.2, 11.0, 2.58], [12.64, 12.19, 13.3], [11.15, 6.53, 12.03], [8.6, 4.19, 13.43], [13.12, 0.31, 9.62], [1.33, 11.14, 10.46], [11.54, 10.49, 9.62], [0.34, 10.89, 2.74], [0.04, 6.66, 1.11], [4.34, 13.4, 1.08], [6.04, 5.38, 7.48], [4.59, 10.53, 4.33], [4.41, 8.3, 9.5], [14.11, 4.43, 11.28], [2.04, 1.04, 12.06], [6.52, 9.56, 0.62], [8.43, 12.9, 14.11], [3.33, 4.74, 13.49], [10.03, 6.54, 2.23], [9.76, 3.27, 4.13], [12.16, 14.09, 2.62], [10.13, 8.61, 5.83]]}}, "density": {"method": "The volume that VASP's r²SCAN+rVV10 gave after the learned potential's quench.", "known_error": "It was about 4% under the measured density in 32 chalcogenide glasses and films.", "g_per_cm3": 5.11}, "thermal_conductivity": {"method": "Calculated by the harmonic theory of Allen and Feldman, in r²SCAN+rVV10 without spin, by our plane-wave PAW DFT code. That relaxed the cell's atoms again at its volume, to 0.003 eV/Å, and found its force constants by perturbation theory, at 300 eV and Γ. They were interpolated to 4×4×4 wavevectors, with the long-ranged forces of the Born charges. A mode's diffusivity sums its couplings to the others by the heat flux, and we gave that sum's delta function a Gaussian's standard deviation of 0.38 meV, which is four spacings of the lower half of the modes. The modes have Bose–Einstein statistics, and the structure is frozen at every temperature. Anharmonicity, the long free paths of sound waves, any electrons' heat and a film's interfaces are left out.", "known_error": "It usually reads low, and it failed its check on changes. For about 35 chalcogenide glasses and films at room temperature, it gave a median of about 0.75 of the measured value, and 0.6 to 1.15 for eight in ten. Most bulk selenides read about 0.7, as did Ge₂Sb₂Te₅, the best-measured film, while one laboratory's films and two Te-rich glasses mostly read high. It followed the changes among bulk Ge–Ga–Se glasses, but among like tellurides it did worse than assuming none. Other temperatures are unchecked, and many such glasses soften or crystallise below 600 K.", "at_300_k_w_per_m_k": 0.183, "along_x_y_and_z_at_300_k_w_per_m_k": [0.174, 0.182, 0.194], "by_temperature_w_per_m_k": {"100 K": 0.166, "150 K": 0.176, "200 K": 0.18, "250 K": 0.182, "300 K": 0.183, "400 K": 0.184, "500 K": 0.185, "600 K": 0.185}}, "dielectric_response": {"method": "Perturbation theory in r²SCAN+rVV10 by our DFT code, on one shifted k-point, with the ions' part from the harmonic modes at Γ. One soft mode can dominate that part in a cell.", "known_error": "These weren't checked against measurements, and defect levels in a quenched cell's gap can inflate them. In 99 chalcogenide cells the electronic constant was a median 6% above that of a method in VASP, and the static one 9%. In this cell, the program warned that the k-points may be too few for this response.", "electronic_dielectric_constant": 14.4, "static_dielectric_constant": 22.4, "mean_born_charges_e": {"Ge": 1.86, "Se": -2.1, "Te": -1.58}}, "run_times": ["r²SCAN+rVV10 relaxation, perturbation theory with a field and Allen–Feldman sums in our DFT code (100 atoms): 1,033 s on 16 vCPUs (AMD EPYC)."]}